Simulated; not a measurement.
{"formula": "Cs2Hg3I8", "space_group": "Cm", "property": "relaxed structure and ground state", "method": {"name": "vdW-DF2", "program": "VASP 6.6.1", "in_general": "The crystal is relaxed with density functional theory in VASP, a plane-wave PAW code, using vdW-DF2, a nonlocal van der Waals functional, with spin. DFT starts from a learned potential's guess (PET-MAD or PET-OMat) where that lies near the starting structure, and from the starting structure too where the guess goes far. A few collinear magnetic orders are tried wherever a moment survives, and the relaxation keeps the starting symmetry unless such an order lowers it. All this is at 0 K, for perfectly ordered crystals, without zero-point energy, spin–orbit coupling or a Hubbard U. VASP gives the energies, forces and stresses, and our own optimiser moves the atoms and the cell, with the stress corrected for the finite cutoff.", "caveats": ["Spin–orbit coupling, which is left out, may narrow this gap. In our tests on 207 iodides, pooled over methods from PBE and r²SCAN to hybrids and G₀W₀, it took 0.2 eV off the gap in the median, and up to 0.5."]}, "structure": {"cell": {"a": 7.651, "b": 22.936, "c": 7.996, "beta": 110.08}, "sites": [["Cs", "4b", 0, 0.1342, 0], ["Hg", "2a", 0.1809, 0, 0.5265], ["Hg", "4b", 0.3658, 0.1924, 0.6278], ["I", "2a", 0.2857, 0, 0.902], ["I", "2a", 0.8437, 0, 0.2336], ["I", "4b", 0.0077, 0.3081, 1.0087], ["I", "4b", 0.4405, 0.3104, 0.492], ["I", "4b", 0.4559, 0.093, 0.4453]], "relaxed_in": "vdW-DF2", "starting_structure": "a calculated one from the Materials Project", "before_relaxation": {"space_group": "Cm", "cell": {"a": 7.494, "b": 22.362, "c": 7.89, "beta": 109.2}, "sites": [["Cs", "4b", 0, 0.1328, 0], ["Hg", "2a", 0.2146, 0, 0.5385], ["Hg", "4b", 0.3611, 0.1924, 0.6295], ["I", "2a", 0.3013, 0, 0.9017], ["I", "2a", 0.8767, 0, 0.2675], ["I", "4b", 0.0023, 0.3075, 0.9974], ["I", "4b", 0.451, 0.306, 0.4931], ["I", "4b", 0.4538, 0.0957, 0.4472]]}}, "values": {"volume_Å3_per_atom": 50.69, "density_g_per_cm3": 4.74, "formation_energy_eV_per_atom": -0.655, "band_gap_eV": 1.23, "least_direct_gap_eV": 1.23, "magnetic_order": "none"}, "notes_on_the_results": {"notes": ["Relaxed Cs₂Hg₃I₈: space group Cm, 13 atoms in the primitive cell, 50.69 Å³ per atom, 4.74 g/cm³", "Neighbours: Cs has 8 I at 3.99 to 4.30 Å [1 more I at 5.02 Å]. Hg1 has 4 I (2 at 2.83 and 2 at 3.21 Å, the nearest two 136° apart) [HgI₄, with angles of 83, 104, 108 and 136°]. Hg2 has 4 I at 2.86 to 3.06 Å [HgI₄ tetrahedron, angles 102 to 117°]. I1 and I2 have 1 Hg at 2.83 Å and 2 Cs at 3.99 to 4.01 Å. I3 has 1 Hg at 2.86 Å and 3 Cs (1 at 3.99, 1 at 4.02 and 1 at 4.08 Å). I4 has 2 Hg at 3.04 and 3.06 Å (99° apart) and 2 Cs at 4.13 and 4.30 Å. I5 has 2 Hg at 2.91 and 3.21 Å (98° apart) and 1 Cs at 4.15 Å.", "Formation energy: −0.655 eV per atom, from bcc Cs (space group Im-3m), fcc Hg (space group Fm-3m, not its usual form) and solid I₂ (space group Cmce).", "Magnetism: no moments survive from a start with parallel spins.", "Band gap (vdW-DF2): 1.23 eV, direct, at Γ. Spin–orbit coupling, which is left out, may narrow this gap. In our tests on 207 iodides, pooled over methods from PBE and r²SCAN to hybrids and G₀W₀, it took 0.2 eV off the gap in the median, and up to 0.5."]}, "run_times": {"this_calculation": ["VASP, vdW-DF2 single point (13 atoms, 12 k-points, spin-polarised, light settings): 2.4 min on 16 vCPUs (AMD EPYC).", "The learned potential PET-OMat, finite-difference Hessian to precondition DFT's relaxation, 2 runs (13 atoms): 8 to 9 s each on 4 vCPUs (AMD EPYC).", "VASP, vdW-DF2 relaxation, 2 runs (13 atoms): 11 min (12 k-points, 6 steps) and 12 min (40 k-points, 4 steps) on 16 vCPUs (AMD EPYC).", "VASP, vdW-DF2 single point with band energies (13 atoms, 15 k-points, bands at 69 k-points): 4.2 min on 16 vCPUs (AMD EPYC).", "Together these used 7.9 vCPU-hours."]}}